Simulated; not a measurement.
{"formula": "RbPbZnBr5", "space_group": "C2/c", "property": "relaxed structure and formation energy", "method": {"name": "r²SCAN+rVV10", "program": "dft"}, "notes": ["A learned potential took the relaxation's first steps, and DFT finished it. No distortion of lower symmetry was looked for, except any that an order of spins or orbitals brings, so the crystal may be unstable against one.", "The values with spin–orbit coupling rest on a further run, with no atom moved. All the others leave it out. In our tests on four compounds of Pb, formation energies lay 0.12 eV per atom below measured enthalpies on average without the coupling, and 0.03 below with it.", "The hull is built from a list of measured and predicted phases of these elements, in the same method. Most of those were relaxed by a learned potential and then loosely by DFT, which in a few left the potential's cell as it was.", "Without spin–orbit coupling, which lowers free atoms of Tl, Pb, Bi and Po, the cohesive energy is too high.", "A label such as Br1 counts that element's sites, in the structure's order.", "The formation energy is relative to bcc Rb, fcc Pb, hcp Zn and solid Br₂.", "Our list of phases has no other structure of this formula, so none was compared.", "Without spin–orbit coupling, the gap in r²SCAN+rVV10 of a halide of Tl or Pb is typically about 10% too narrow.", "With spin–orbit coupling a gap in r²SCAN+rVV10 is usually too narrow, so it needn't be nearer the real one than the gap without."], "structure": {"cell": {"a": 9.516, "b": 12.851, "c": 10.247, "beta": 114.15}, "sites": [["Rb", "4e", 0, 0.3613, 0.25], ["Pb", "4a", 0, 0, 0], ["Zn", "4e", 0, 0.6864, 0.25], ["Br", "4e", 0, 0.1052, 0.25], ["Br", "8f", 0.127, 0.2122, 0.633], ["Br", "8f", 0.1734, 0.422, 0.9443]], "relaxed_in": "r²SCAN+rVV10", "before_relaxation": {"source": "a calculated one from the Alexandria database", "space_group": "C2/c", "cell": {"a": 9.831, "b": 13.015, "c": 10.725, "beta": 114.52}, "sites": [["Rb", "4e", 0, 0.3524, 0.25], ["Pb", "4a", 0, 0, 0], ["Zn", "4e", 0, 0.6854, 0.25], ["Br", "4e", 0, 0.0944, 0.25], ["Br", "8f", 0.1195, 0.213, 0.6314], ["Br", "8f", 0.1739, 0.4268, 0.9315]]}}, "values": {"formation_energy_eV_per_atom": -1.255, "energy_above_hull_meV_per_atom": 48, "cohesive_energy_eV_per_atom": 2.88, "band_gap_eV": 3.19, "gap_is_direct": false, "least_direct_gap_eV": 3.33, "density_g_per_cm3": 4.4, "volume_Å3_per_atom": 35.73, "magnetic_order": "none", "formation_energy_with_spin_orbit_eV_per_atom": -1.217, "band_gap_with_spin_orbit_eV": 2.74, "least_direct_gap_with_spin_orbit_eV": 2.88, "dimensions_of_bonding": 3, "is_polar": false, "nearest_neighbours_Å": {"Zn–Br": 2.4, "Pb–Br": 2.9, "Rb–Br": 3.29}, "neighbours": {"Rb": "9 Br (5 at 3.29 to 3.43 and 4 at 4.08 to 4.17 Å) and 1 Zn at 4.18 Å", "Pb": "6 Br (2 at 2.90, 2 at 3.07 and 2 at 3.09 Å) [PbBr₆ octahedron, angles 81 to 99°]", "Zn": "4 Br (2 at 2.40 and 2 at 2.44 Å) [ZnBr₄ tetrahedron, angles 102 to 114°]", "Br1": "2 Pb at 2.90 Å (124° apart) and 1 Rb at 3.29 Å", "Br2": "1 Zn at 2.40 Å, 1 Pb at 3.07 Å and 2 Rb at 3.38 and 4.08 Å", "Br3": "1 Zn at 2.44 Å, 1 Pb at 3.09 Å and 2 Rb at 3.43 and 4.17 Å"}, "lowest_mixture_of_other_formulas": [{"formula": "RbPb2Br5", "space_group": "I4/mcm", "share_of_atoms": 0.5, "formation_energy_eV_per_atom": -1.324, "structure_is_from": "the Materials Project"}, {"formula": "ZnBr2", "space_group": "I4_1/acd", "share_of_atoms": 0.281, "formation_energy_eV_per_atom": -1.011, "structure_is_from": "the Materials Project"}, {"formula": "Rb2ZnBr4", "space_group": "P2_1/m", "share_of_atoms": 0.219, "formation_energy_eV_per_atom": -1.627, "structure_is_by_analogy": true}], "energy_above_that_mixture_meV_per_atom": 48}, "notes_on_the_results": {"notes": ["Through its 6 Br, Pb shares corners with 2 Pb (Pb–Br–Pb 124°) and 4 Zn. Through its 4 Br, Zn shares corners with 4 Pb. That count leaves out Rb.", "No moments survive from a start with parallel spins.", "The band gap is indirect, from the zone-boundary point k = (0, 1, 0) to Γ. The least direct gap lies at Γ. Here k is in the reciprocal axes of the conventional cell."], "on_the_method": {"known_error": "On compounds with a large volume per atom in our tests, it missed measured formation enthalpies by 0.06 eV per atom and volumes by 1.7% on average. Its competing phases and elements may have used any of our builds. Put on one zero, their energies agreed within 0.13 meV per atom in nine of ten, but about one magnetic run in fifty ended in another state."}}, "run_times": {"relaxation_and_ground_state": ["The learned potential PET-MAD, first guess at the structure, which DFT may not use (16 atoms): 17 s on 4 vCPUs (AMD EPYC).", "r²SCAN+rVV10 single point (16 atoms, 18 k-points, spin-polarised): 7 s on 16 vCPUs (Intel Xeon).", "r²SCAN+rVV10 single point (16 atoms, 16 k-points): 6 s on 4 vCPUs (AMD EPYC).", "r²SCAN+rVV10 relaxation, 2 runs (16 atoms): 13 s (18 k-points, 6 steps) and 20 s (84 k-points, 2 steps) on 16 vCPUs (Intel Xeon).", "r²SCAN+rVV10 single point with band energies, 3 runs (16 atoms, 3×3×3 k-mesh): from 6 s (bands at 17 k-points) to 12 s (bands at 61 k-points) on 16 vCPUs, summing to 25 s.", "r²SCAN+rVV10+SOC single point with band energies, 2 runs (16 atoms, 16 k-points): 10 s (bands at 11 k-points) and 31 s (with a search for the band edges over many further k-points) on 16 vCPUs.", "Together these used 30 vCPU-minutes."]}}